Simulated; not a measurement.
{"formula": "K2HgCdBr6", "space_group": "R3", "property": "electric field gradients and quadrupole couplings", "method": {"name": "r²SCAN+rVV10", "program": "dft", "known_error": "These runs use's own PAW data, which differ from the ground state's."}, "notes": ["The gradients are for atoms at rest. Vzz is the tensor's principal value of largest size. A coupling is the size of eQVzz/h, for the isotope's tabulated quadrupole moment Q (Stone, IAEA, INDC(NDS)-0833, 2021). A site's number counts its element's sites in the structure's order.", "Spin–orbit coupling is left out, which can move the gradients at and beside Hg. In our tests it moved some heavy elements' by next to nothing, and Bi's in Bi₂Se₃ by over half.", "We haven't compared a gradient at Hg with measurement, so the known error doesn't cover it.", "The remaining notes are on the crystal's structure and ground state.", "The gap of a halide in r²SCAN+rVV10 is typically 25 to 35% too narrow, by our tests."], "structure": {"cell": {"a": 7.725, "c": 18.312}, "sites": [["K", "3a", 0, 0, 0], ["K", "3a", 0, 0, 0.4982], ["Hg", "3a", 0, 0, 0.235], ["Cd", "3a", 0, 0, 0.7342], ["Br", "9b", 0.0839, 0.7474, 0.8112], ["Br", "9b", 0.0868, 0.3433, 0.3116]], "relaxed_in": "r²SCAN+rVV10", "starting_structure": "a calculated one from the Alexandria database"}, "values": {"sites": {"K1": {"Vzz_1e21_V_per_m2": 1.09, "asymmetry": 0.0, "isotope": "39K", "quadrupole_coupling_size_MHz": 1.59, "highest_NQR_line_MHz": 0.796}, "K2": {"Vzz_1e21_V_per_m2": 1.12, "asymmetry": 0.0, "isotope": "39K", "quadrupole_coupling_size_MHz": 1.63, "highest_NQR_line_MHz": 0.815}, "Hg": {"Vzz_1e21_V_per_m2": 3.43, "asymmetry": 0.0, "Vzz_axis": "along c", "isotope": "201Hg", "quadrupole_coupling_size_MHz": 32.1, "highest_NQR_line_MHz": 16.0}, "Cd": {"Vzz_1e21_V_per_m2": 1.44, "asymmetry": 0.0}, "Br1": {"Vzz_1e21_V_per_m2": 26.8, "asymmetry": 0.14, "isotope": "79Br", "quadrupole_coupling_size_MHz": 200, "highest_NQR_line_MHz": 100}, "Br2": {"Vzz_1e21_V_per_m2": 28.1, "asymmetry": 0.14, "isotope": "79Br", "quadrupole_coupling_size_MHz": 209, "highest_NQR_line_MHz": 105}}}, "ground_state": {"method": "r²SCAN+rVV10", "program": "dft", "energy_above_hull_meV_per_atom": 52, "magnetic_order": "none"}, "run_times": {"this_property": ["r²SCAN+rVV10 single point with electric field gradients (10 atoms, 5×5×5 k-mesh): 51 s on 4 vCPUs (Intel Xeon)."]}}